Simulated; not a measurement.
{"formula": "C12H12O4", "space_group": "C2/m", "property": "electric field gradients and quadrupole couplings", "method": {"name": "r²SCAN+rVV10", "program": "dft", "known_error": "In our tests on 74 crystals, 83 quadrupole couplings of various elements lay typically 10% from the measured ones, and within 25% four times in five, though small ones can be far off."}, "notes": ["The gradients are for atoms at rest. Vzz is the tensor's principal value of largest size. A coupling is the size of eQVzz/h, for the isotope's tabulated quadrupole moment Q (Stone, IAEA, INDC(NDS)-0833, 2021). A site's number counts its element's sites in the structure's order.", "Our tests had no ²H. Where water or a CH₃, NH₃ or NH₄ group turns, a measured coupling is an average, and can be far smaller.", "The remaining notes are on the crystal's structure and ground state.", "In a crystal of molecules, the gap in r²SCAN+rVV10 was typically 35 to 45% narrower than by G₀W₀ in our tests."], "caution": "Some of these results are doubtful; see the notes after them.", "values": {"sites": {"C1": {"Vzz_1e21_V_per_m2": -0.68, "asymmetry": 0.2}, "C2": {"Vzz_1e21_V_per_m2": 0.31, "asymmetry": 0.66}, "C3": {"Vzz_1e21_V_per_m2": -3.54, "asymmetry": 0.95}, "C4": {"Vzz_1e21_V_per_m2": 4.99, "asymmetry": 0.17}, "C5": {"Vzz_1e21_V_per_m2": 0.71, "asymmetry": 0.88}, "H1": {"Vzz_1e21_V_per_m2": 2.76, "asymmetry": 0.01, "isotope": "2H", "quadrupole_coupling_size_MHz": 0.191, "highest_NQR_line_MHz": 0.144}, "H2": {"Vzz_1e21_V_per_m2": 2.66, "asymmetry": 0.1, "isotope": "2H", "quadrupole_coupling_size_MHz": 0.184, "highest_NQR_line_MHz": 0.142}, "H3": {"Vzz_1e21_V_per_m2": 2.89, "asymmetry": 0.01, "isotope": "2H", "quadrupole_coupling_size_MHz": 0.2, "highest_NQR_line_MHz": 0.15}, "H4": {"Vzz_1e21_V_per_m2": 2.79, "asymmetry": 0.1, "isotope": "2H", "quadrupole_coupling_size_MHz": 0.193, "highest_NQR_line_MHz": 0.149}, "O1": {"Vzz_1e21_V_per_m2": 15.5, "asymmetry": 0.42, "Vzz_axis": "at 35° to its shortest bond (to C)", "isotope": "17O", "quadrupole_coupling_size_MHz": 9.62, "highest_NQR_line_MHz": 2.79}, "O2": {"Vzz_1e21_V_per_m2": -14.7, "asymmetry": 0.04, "Vzz_axis": "at 89° to its shortest bond (to C)", "isotope": "17O", "quadrupole_coupling_size_MHz": 9.08, "highest_NQR_line_MHz": 2.72}}}, "structure": {"cell": {"a": 13.571, "b": 6.129, "c": 5.785, "beta": 92.11}, "sites": [["C", "4i", 0.05, 0, 0.2099], ["C", "4i", 0.0985, 0, 0.9697], ["C", "4i", 0.2044, 0, 0.9219], ["C", "4i", 0.3172, 0, 0.6235], ["C", "8j", 0.0239, 0.18, 0.8792], ["H", "4i", 0.0904, 0, 0.3759], ["H", "4i", 0.3127, 0, 0.4358], ["H", "8j", 0.0466, 0.3233, 0.7841], ["H", "8j", 0.1453, 0.3546, 0.3097], ["O", "4i", 0.2167, 0, 0.6932], ["O", "4i", 0.2724, 0, 0.0646]], "relaxed_in": "r²SCAN+rVV10", "starting_structure": "a measured one from the Crystallography Open Database"}, "ground_state": {"method": "r²SCAN+rVV10", "program": "dft", "energy_above_hull_meV_per_atom": 392, "magnetic_order": "none"}, "notes_on_the_results": {"notes": ["By Löwdin's projections, O1's p orbital along the axis of Vzz holds 1.27 electrons, and the two across it 1.71 each on average; O2's p orbital along the axis of Vzz holds 1.82 electrons, and the two across it 1.48 each on average. These counts move charge from anions to cations, so they compare only between sites with like neighbours, and to about 0.03 electron. In our tests such counts followed large changes of a gradient, but not always those of about 10%.", "Where the asymmetry is near 1, Vzz's sign and axis say little.", "The remaining notes are on the crystal's structure and ground state.", "Its volume ends 7% smaller than in the measured structure from which it began. The calculation leaves out thermal and zero-point expansion."]}, "run_times": {"this_property": ["r²SCAN+rVV10 single point with electric field gradients (28 atoms, 160 k-points): 7 s on 16 vCPUs (AMD EPYC).", "r²SCAN+rVV10 single point (28 atoms, 160 k-points): 11 s on 16 vCPUs (AMD EPYC).", "Together these used 4.8 vCPU-minutes."]}}